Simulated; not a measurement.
{"formula": "BaCaAg4In2", "space_group": "R-3m", "property": "plasma frequency and Fermi velocity", "method": {"name": "r²SCAN", "program": "The DFT code and BoltzTraP2 26.3.1", "known_error": "In our tests on 28 metals, its plasma frequencies missed the measured ones by 13% in the median and were mostly too high, most of all in the magnets Fe and FeSn, at 1.7 and 2.6 times the measured."}, "notes": ["BoltzTraP2 interpolated the bands from 319 irreducible k-points. The sums over the Fermi surface are at 300 K, without spin–orbit coupling. The plasma frequency is Drude's, unscreened. All electrons are taken to have one mean free path λ, which isn't calculated. Correlations that make electrons heavier are left out."], "structure": {"cell": {"a": 4.807, "c": 31.232}, "sites": [["Ba", "3a", 0, 0, 0], ["Ca", "3b", 0, 0, 0.5], ["Ag", "6c", 0, 0, 0.1104], ["Ag", "6c", 0, 0, 0.405], ["In", "6c", 0, 0, 0.2413]], "relaxed_in": "r²SCAN", "starting_structure": "a calculated one from the Alexandria database"}, "values": {"plasma_frequency_eV": 4.82, "rms_fermi_velocity_1e5_m_per_s": 6.27, "resistivity_times_mean_free_path_1e-16_ohm_m2": 15.4, "lowest_plasma_frequency_eV": 2.71, "highest_plasma_frequency_eV": 5.58, "resistivity_times_mean_free_path_along_best_axis_1e-16_ohm_m2": 12.2, "resistivity_times_mean_free_path_along_worst_axis_1e-16_ohm_m2": 32.2}, "ground_state": {"method": "r²SCAN", "program": "dft", "energy_above_hull_meV_per_atom": 77, "magnetic_order": "none"}, "notes_on_the_results": {"notes": ["The plasma frequency is 5.58 eV in the ab plane and 2.71 along c, with a root mean square of 4.82. On their own k-mesh, these sums have 0.59 states per eV and atom at the Fermi level.", "The resistivity times λ is 12.2 × 10⁻¹⁶ Ω m² in the ab plane and 32.2 along c, with a harmonic mean of 15.4."]}, "run_times": {"this_property": ["r²SCAN single point with band energies (8 atoms, 256 k-points, bands at 49 k-points): 17 s on 4 vCPUs (AMD EPYC).", "r²SCAN single point with band energies, 4 runs (8 atoms, 256 k-points): from 12 s (bands at 132 k-points) to 15 s (bands at 320 k-points) on 16 vCPUs (AMD EPYC), summing to 53 s.", "BoltzTraP2, band interpolation and Boltzmann transport, 3 runs (8 atoms, 6 bands): from 12 s (49 irreducible k-points) to 14 s (319 irreducible k-points) on 4 vCPUs (AMD EPYC), summing to 38 s.", "Together these used 18 vCPU-minutes."]}}